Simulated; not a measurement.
{"formula": "LaFeO3", "space_group": "Imma", "property": "effective masses", "method": {"name": "r²SCAN+U without spin–orbit coupling or phonons, as the bare bands' conductivity masses, averaged over each edge's carriers at 300 K", "program": "The DFT code and BoltzTraP2 26.3.1"}, "notes": ["A carrier's mass is the harmonic mean over directions.", "The distance to the next band is the least at one k-point, among the states within 0.1 eV of the edge.", "The moments are held in their order, which a real crystal may have lost at 300 K. Another order, even of nearly the same energy, can halve or double a heavy mass.", "These masses can depend strongly on the U, and with the same U two codes differed by a quarter in one of our tests. Real carriers in such a crystal may hop as small polarons, which are left out.", "Coordinates of k are in the reciprocal axes of the conventional cell.", "The remaining notes are on the crystal's structure and ground state.", "In our tests on oxides, the gap in r²SCAN with a U missed measured ones by 0.5 eV on average, and was about as often too wide as too narrow.", "r²SCAN+U can choose the wrong magnetic order, or give one to a crystal that really has none."], "caution": "Some of these results are doubtful; see the notes after them.", "structure": {"cell": {"a": 5.538, "b": 7.853, "c": 5.597}, "sites": [["La", "4e", 0, 0.25, 0.4915], ["Fe", "4a", 0, 0, 0], ["O", "4e", 0, 0.25, 0.9167], ["O", "8g", 0.25, 0.0458, 0.25]], "relaxed_in": "r²SCAN+U (U = 2.5 eV on Fe)", "starting_structure": "a calculated one from the Open Quantum Materials Database"}, "values": {"electron_mass_mₑ": 11, "electron_masses_by_direction_mₑ": {"along a": 9.1, "along c": 9.4, "along b": 19}, "electron_density_of_states_mass_mₑ": 18, "effective_density_of_conduction_states_at_300_K_per_cm3": 1.9e+21, "conduction_bottom_at": "zone-boundary point k = (0, 0.5, 0.5)", "distance_to_the_next_conduction_band_of_its_spin_eV": 0.0, "hole_mass_mₑ": 0.92, "hole_masses_by_direction_mₑ": {"along a": 0.53, "along c": 0.76, "along b": 12}, "hole_density_of_states_mass_mₑ": 1.7, "effective_density_of_valence_states_at_300_K_per_cm3": 5.8e+19, "valence_top_at": "zone-boundary point k = (0, 0.5, 0.5)", "distance_to_the_next_valence_band_of_its_spin_eV": 0.04}, "ground_state": {"method": "r²SCAN+U", "program": "dft", "energy_above_hull_meV_per_atom": 0, "magnetic_order": "antiferromagnetic"}, "notes_on_the_results": {"on_the_method": {"known_error": "We have no test on magnets or on bands as narrow as its electrons', whose masses depend strongly on the functional and the U, and whose real carriers often hop as small polarons."}}, "run_times": {"this_property": ["r²SCAN+U single point with band energies, 5 runs (10 atoms, 300 k-points, spin-polarised): from 15 s (bands at 121 k-points) to 22 s (bands at 320 k-points) on 16 vCPUs (AMD EPYC), summing to 96 s.", "BoltzTraP2, band interpolation and Boltzmann transport (10 atoms, 10 bands, 628 irreducible k-points): 12 s on 4 vCPUs (Intel Xeon).", "Together these used 26 vCPU-minutes."]}}